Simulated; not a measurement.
{"formula": "Ga2S3", "space_group": "Cc", "property": "the electronic and static permittivities, Born charges and optical vibrations at Γ", "method": {"name": "the dielectric response, starting from the crystal as relaxed in r²SCAN+D4", "program": "our DFT code", "run_in": "r²SCAN+D4", "as_run": ["Our DFT code calculated the response to a field by perturbation theory in r²SCAN, and the vibrations at Γ from displacements in r²SCAN+D4, for the relaxed crystal."], "by_quantity": ["birefringence: r²SCAN, of the electrons alone, at long wavelengths; in size", "electronic permittivity: r²SCAN", "refractive index: r²SCAN, of the electrons alone, at long wavelengths"], "in_general": "Perturbation theory gives the electronic permittivity and, except in most magnets, the Born charges. Where it can't take the ground state's functional, another stands in. Harmonic vibrations give the ions' part. Against measurements, r²SCAN's electronic permittivity was typically 5% off (HSE06's 2%), at worst 31% high or 66% low, and the top frequency 3%. Across 120 crystals, r²SCAN's static permittivity was typically 4% off below 20, and 21% above. Our DFT code gives the electrons' response and force constants. A repeat uses VASP. Our own scripts take slopes where runs give only forces or Berry phases, impose symmetry and sum rules, find the modes, and apply Gonze and Lee's formulas."}, "notes": ["Our DFT code calculated the response to a field by perturbation theory in r²SCAN, and the vibrations at Γ from displacements in r²SCAN+D4, for the relaxed crystal."], "values": {"electronic_permittivity": "5.54 (in r²SCAN)", "static_permittivity": 9.4, "refractive_index": "2.355 (in r²SCAN)", "birefringence": "0.053 (in r²SCAN)", "lowest_optical_vibration_at_Γ_in_cm⁻¹": 74, "highest_vibration_at_Γ_without_the_longitudinal_shift_in_cm⁻¹": 408, "highest_vibration_at_Γ_with_the_longitudinal_shift_in_cm⁻¹": 435}, "structure": {"cell": {"a": 11.141, "b": 6.404, "c": 7.026, "beta": 121.06}, "sites": [["Ga", "4a", 0, 0.0675, 0], ["Ga", "4a", 0.1588, 0.4025, 0.4908], ["S", "4a", 0.0276, 0.4154, 0.1076], ["S", "4a", 0.2045, 0.0866, 0.6333], ["S", "4a", 0.3627, 0.4087, 0.116]], "relaxed_in": "r²SCAN+D4", "starting_structure": "a measured one from the Crystallography Open Database"}, "notes_on_the_results": {"notes": ["Electronic permittivity ε∞, with the ions held: 5.53 along b, and from 5.42 to 5.68 in the plane of a and c, with a mean of 5.54. Well below the gap and above the vibrations, the mean gives a refractive index of 2.355, and the birefringence is 0.053.", "Born charges in e, as means over directions: Ga1 +2.66 (principal values +2.43, +2.52 and +3.02), Ga2 +2.64 (principal values +2.31, +2.59 and +3.02), S1 −1.86 (principal values −2.44, −2.25 and −0.88), S2 −1.61 (principal values −2.48, −1.30 and −1.05), S3 −1.83 (principal values −2.35, −2.27 and −0.86).", "Static permittivity, with the ions free and the cell held: 8.46 along b, and from 7.79 to 11.8 in the plane of a and c, with a mean of 9.35. Of the 3.81 that the ions add to the mean, 0.90 comes from the vibration at 90 cm⁻¹ (kinetic energy 70% S and 30% Ga), 0.68 from that at 308 cm⁻¹ (72% S and 28% Ga) and 0.32 from that at 324 cm⁻¹ (80% S and 20% Ga). The lowest vibration that adds 0.1 or more is at 74 cm⁻¹ (59% Ga and 41% S), and adds 0.16. The polar vibrations' mean frequency, weighted by what each adds and taken over inverse squares, is 138 cm⁻¹.", "Optical vibrations at Γ, without the longitudinal shift, run from 74 to 408 cm⁻¹, and number 27. The lowest one's kinetic energy is 59% Ga and 41% S, and the highest one's 79% S and 21% Ga. With the field that a long polar wave brings, the highest frequency in any direction is 435 cm⁻¹, and that vibration's kinetic energy is 72% S and 28% Ga."]}, "run_times": {"this_calculation": ["Our DFT code, r²SCAN+D4 finite-difference Γ-point phonons with their ground state (10 atoms, 72 k-points): 1.9 min on 16 vCPUs (AMD EPYC).", "Our DFT code, r²SCAN DFPT permittivity and Born charges with their ground state (10 atoms, 72 k-points, further k-points of its own for the field's response): 15 s on 16 vCPUs (AMD EPYC).", "Together these used 34 vCPU-minutes."]}}